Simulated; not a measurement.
{"step": "Ta((CH3)3CN)(N(CH3)2)3* → Ta(CH3C(CH2)(CH3)N)(N(CH3)2)3* + H*", "face": "TaSi₂(10-12)", "about": "Part of a network of reactions for the thermal atomic layer deposition of TaSi2 on itself. The slab was cut from the crystal at rev-vdW-DF2's lattice (a = 4.800, c = 6.586 Å), and is 7.6 Å thick, with its lowest 52% of atoms held and Si outermost. In rev-vdW-DF2 it had the lowest surface energy of 24 endings of 6 low-index faces that aren't polar, each in its smallest cell, at chemical potentials midway between those of the film's equilibria with its two neighbouring solids. In rev-vdW-DF2's tests of this slab with Cl, CO and an adatom, a finer k-mesh than the energies' moved an energy of adsorption by up to 0.009 eV (0.6%), a wider cell (where the site was the same) by 0.01 eV (0.7%), and more held layers by 0.06 eV (3.8%), where the percentages are of those energies' mean size.", "method": "Plane-wave PAW DFT in our DFT code. rev-vdW-DF2 made the structures and vibrations, from starts that learned potentials proposed, and r²SCAN+rVV10, optB88-vdW and RPBE are single points on those structures. optB88-vdW is close kin to rev-vdW-DF2, so their agreement shows little, and RPBE has no dispersion, so it binds large fragments too weakly. A star marks what is adsorbed. Each fragment is alone in its cell on a clean face, where a film that grows is crowded and rough. Energies are electronic, with no zero-point energy unless they say so. The slab is Ta36Si80, with its lowest 60 atoms held, in a cell of 2.04 nm² by 27.5 Å, with a dipole correction. Its k-mesh is 2×2 shifted for structures and 2×2 shifted for energies, which are extrapolated from a Gaussian smearing of 0.2 eV. Each energy had a search for lower electronic states. rev-vdW-DF2's also tested for a magnet, and the other methods have spin only where it found one. Wavenumbers are with the slab held still, so by the reduced mass the stretch of a bond to one of its atoms is too low, by up to about half where that atom is much the lighter. Reactants and products are each at their lowest found, and apart, from runs that aren't among those timed here. For a metal complex that any cycle doses, a whole silane, H2, O2, O3 and N2O, that is only among the forms in which it lands from the gas. Free molecules and solids were relaxed in rev-vdW-DF2 too, in cells and meshes of their own, and each method has one cutoff for them and the slab. Atoms count as bonded within 1.22 times the sum of their covalent radii plus 0.1 Å, and hollows of different stacking aren't told apart.", "search": "The learned potential PET-MAD began 18 scans and 40 guesses with the bonds half made, and refined the lowest, which it also tried at 24 other places. Another learned potential climbed from 32 copies of the lowest tops. DFT tried 1 of the lowest paths, and a lower one may exist. Moves between sites and conformers are taken to be faster than the step. One calculator jumped between all these structures, which is the likely cause of any warning on its trajectory's energy.", "known_errors": ["Against 15 barriers of small molecules on Ru, Rh, Ir and NiAl, derived from measurements (three are those of functionals that match molecular beams, one of them RPBE), the mean absolute error was 0.41 eV (46% of the mean size) in rev-vdW-DF2, 0.50 (55%) in r²SCAN+rVV10, 0.35 (39%) in optB88-vdW and 0.16 (18%) in RPBE. On average rev-vdW-DF2 put the 7 from the gas 0.56 eV (77%) too low, the 5 splittings on the surface 0.29 eV (31%) too low and the 3 recombinations 0.28 eV (22%) too high. In rev-vdW-DF2, 29 differences between them of over 0.2 eV (0.87 on average) were 58% off, and 86% had the right sign. So rev-vdW-DF2 missed our pass mark (0.2 eV and 25%, with differences under 50% off and 85% right in sign). RPBE met it. Trends between faces are barely tested. No measured case had a halogen, a precursor or a large ligand, or was on Mo or a silicide.", "In all 26 whole reactions that were checked against tabulated enthalpies (of metal halides, carbonyls and RuO₄), all four methods put the way from the gaseous precursor to the film too far uphill, by a mean 1.6 to 1.9 eV a molecule (47% to 57% of the mean size). Their spread doesn't show this error, and how it's shared among the steps is unknown.", "A random 162 steps were searched again on PET-MAD alone, about three times as hard and from another seed. In rev-vdW-DF2 its top was over 0.1 eV lower (about 14% of a typical barrier) in 24, and that much higher in 11. Only 10 of the lower ones were converged saddles that lead to the products, and those were at most 0.5 eV lower.", "As a test of the program alone, VASP made r²SCAN+rVV10 single points on the same structures for 1099 steps of smaller fragments without spin. Its barriers differed from our DFT code's by a mean 0.004 eV (0.6% of their mean size), and by at most 0.03."], "outcome": "The top is a saddle that was converged on DFT's forces, with a negative curvature along its mode. DFT relaxations from its two sides gave the structures before and after it. Those could stop at 0.05 eV/Å, so either may be a shelf and no true minimum.", "top_above_the_reactants_eV": {"rev-vdW-DF2": 1.42, "r²SCAN+rVV10": 1.43, "optB88-vdW": 1.6, "RPBE": 2.35, "range": "0.93 eV, 55% of their mean size (0.18 eV without RPBE)"}, "top_above_the_free_molecule_eV": {"rev-vdW-DF2": -0.88, "r²SCAN+rVV10": -1.15, "optB88-vdW": -0.8, "RPBE": 2.55, "range": "3.70 eV, 275% of their mean size (0.35 eV without RPBE)", "signs": "differ, but only by RPBE's"}, "reaction_energy_eV": {"rev-vdW-DF2": -0.31, "r²SCAN+rVV10": -0.46, "optB88-vdW": -0.23, "RPBE": 0.14, "range": "0.60 eV, 211% of their mean size (0.23 eV without RPBE)", "signs": "differ, but only by RPBE's"}, "rates": {"about": "By transition-state theory, at kT/h over the highest in free energy of the top and the two sides, with no tunnelling, diffusion or count of equivalent paths. Where two fragments meet, a constant is per site, and is to be multiplied by both coverages. The adsorbate's atoms vibrate harmonically on a rigid slab, with imaginary modes and those under 50 cm⁻¹ raised to that, which understates the entropy of what is loosely bound.", "°C": [200, 300, 400], "forward": {"rev-vdW-DF2_zero_point_change_to_the_top_eV": -0.21, "rev-vdW-DF2_prefactor_over_the_top_at_300_°C_per_s": "2.5e+11", "log10_rate_constant_per_s": {"rev-vdW-DF2": [-1.6, 0.7, 2.4], "r²SCAN+rVV10": [-1.7, 0.6, 2.3], "optB88-vdW": [-3.5, -0.9, 1.0], "RPBE": [-11.5, -7.5, -4.7], "range": [9.9, 8.2, 7.1], "range_without_RPBE": [1.9, 1.6, 1.4]}}, "backward": {"rev-vdW-DF2_zero_point_change_to_the_top_eV": -0.07, "rev-vdW-DF2_prefactor_over_the_top_at_300_°C_per_s": "3.3e+12", "log10_rate_constant_per_s": {"rev-vdW-DF2": [-5.2, -2.1, 0.1], "r²SCAN+rVV10": [-7.0, -3.5, -1.1], "optB88-vdW": [-6.3, -3.0, -0.6], "RPBE": [-10.4, -6.3, -3.5], "range": [5.2, 4.2, 3.6], "range_without_RPBE": [1.8, 1.4, 1.2]}}, "from_the_gas": {"about": "Of an ideal gas that is trapped at every collision, and then either leaves or takes this step, on 15 sites a nm².", "collisions_per_site_and_s_at_10_Pa": [4100.0, 3700.0, 3500.0], "log10_chance_per_collision": {"rev-vdW-DF2": [-0.8, -2.4, -3.5], "r²SCAN+rVV10": [0.0, -0.3, -1.5], "optB88-vdW": [-1.5, -3.0, -4.1], "RPBE": [-37.1, -32.5, -29.1], "range": [37.1, 32.2, 27.6], "range_without_RPBE": [1.5, 2.7, 2.6]}}}, "in_rev-vdW-DF2": {"apart": {"Ta((CH3)3CN)(N(CH3)2)3*": "Ta to 2 Si and 1 Ta; N to 1 Si (×2)", "Ta(CH3C(CH2)(CH3)N)(N(CH3)2)3*": "Ta to 3 Si; C to 1 Si; H to 1 Ta; N to 1 Si (×2)", "H*": "H to 1 Si and 1 Ta"}, "along_the_path": {"before": {"eV_against_the_top_on_the_structures_mesh": -1.46, "parting_C2–H3_Å": 1.1, "bonded": "Ta to 2 Si and 2 Ta; N to 1 Si and 1 Ta; N to 1 Si (×2)"}, "top": {"eV_against_the_top_on_the_structures_mesh": 0.0, "parting_C2–H3_Å": 1.67, "bonded": "Ta to 2 Si and 2 Ta; C to 1 Ta; H to 1 Ta; N to 1 Si and 1 Ta; N to 1 Si (×2)"}, "after": {"eV_against_the_top_on_the_structures_mesh": -1.19, "parting_C2–H3_Å": 3.02, "bonded": "Ta to 2 Si and 2 Ta; C to 1 Si; H to 1 Si and 1 Ta; N to 1 Ta; N to 1 Si (×2)"}}, "at_the_top": {"bonds_to_the_slab_Å": {"Ta1–Ta(s)": [2.8, 3.25], "Ta1–Si(s)": [2.82, 2.9], "C2–Ta(s)": [2.67], "H3–Ta(s)": [1.92], "N15–Si(s)": [1.81], "N15–Ta(s)": [2.49], "N29–Si(s)": [1.86], "N38–Si(s)": [1.89]}, "own_bonds_Å": {"C2–C6": 1.57, "C6–C7": 1.53, "C6–C11": 1.53, "Ta1–N15": 2.14, "C6–N15": 1.56, "Ta1–N20": 2.02, "C16–N20": 1.46, "N20–C21": 1.46, "Ta1–N29": 2.42, "C25–N29": 1.48, "N29–C30": 1.48, "Ta1–N38": 2.3, "C34–N38": 1.48, "N38–C39": 1.48}, "bader_charge_e": -1.95, "bader_charges_e": {"Ta1": 1.63, "C2": -0.28, "C6": 0.28, "C7": 0.01, "C11": 0.02, "N15": -1.54, "C16": 0.33, "N20": -1.11, "C21": 0.33, "C25": 0.29, "N29": -1.37, "C30": 0.3, "C34": 0.3, "N38": -1.36, "C39": 0.29}, "work_function_eV": {"clean": 4.95, "with_it": 3.65}, "d_band_centre_of_the_bonded_atoms_when_clean_eV": 0.62, "largest_move_of_a_slab_atom_Å": 0.24, "wavenumbers_cm-1": "1064i 65 73 85 90 95 107 115 134 139 144 155 169 181 194 211 218 225 242 248 256 261 267 271 276 283 295 298 308 320 327 342 374 388 409 426 440 446 474 486 504 512 521 577 618 700 727 792 887 891 906 909 927 959 1005 1009 1010 1032 1055 1070 1071 1072 1096 1103 1108 1119 1127 1129 1132 1157 1192 1195 1201 1223 1335 1354 1370 1379 1380 1381 1398 1403 1404 1408 1414 1417 1419 1425 1427 1430 1431 1437 1440 1445 1446 1449 1450 1451 1463 1550 2857 2866 2889 2896 2900 2902 2909 2915 2931 2935 2943 2950 2962 2979 2982 2994 2998 3000 3001 3002 3007 3022 3035 3045 3049 3054", "structure_Å": "Ta1 0.00 0.00 1.48; C2 -1.18 -4.38 1.81; H3 -0.67 -5.68 0.90; H4 -2.21 -4.01 1.90; H5 -1.09 -5.19 2.56; C6 -0.10 -3.31 2.22; C7 1.22 -4.06 2.40; H8 2.04 -3.39 2.67; H9 1.10 -4.78 3.23; H10 1.49 -4.63 1.51; C11 -0.47 -2.74 3.59; H12 -0.68 -3.56 4.30; H13 -1.36 -2.09 3.55; H14 0.37 -2.16 4.00; N15 -0.02 -2.12 1.21; C16 -0.28 0.87 4.29; H17 -1.28 0.97 4.77; H18 0.01 -0.19 4.33; H19 0.44 1.43 4.92; N20 -0.28 1.37 2.93; C21 -0.46 2.82 2.92; H22 0.39 3.33 3.41; H23 -0.55 3.20 1.90; H24 -1.37 3.10 3.49; C25 -3.21 -1.20 2.01; H26 -2.85 -2.15 1.58; H27 -4.27 -1.09 1.73; H28 -3.14 -1.25 3.11; N29 -2.42 -0.06 1.51; C30 -3.01 1.15 2.12; H31 -2.58 2.06 1.69; H32 -2.84 1.14 3.21; H33 -4.10 1.17 1.94; C34 2.60 1.58 2.69; H35 2.12 2.44 2.22; H36 3.69 1.71 2.64; H37 2.30 1.52 3.75; N38 2.22 0.33 1.99; C39 3.02 -0.77 2.56; H40 2.76 -0.92 3.62; H41 4.10 -0.54 2.50; H42 2.85 -1.70 2.00; Ta(s) 0.09 1.09 -1.10; Ta(s) 1.46 -1.82 -0.77; Si(s) -2.26 0.10 -0.34; Si(s) 2.41 0.52 0.12; Ta(s) -1.71 -5.27 -0.65; Si(s) -0.91 -2.84 -0.20"}}, "notes": ["Ta((CH3)3CN)(N(CH3)2)3* is taken as it lands from the gas, with no full bond from its Ta to the slab. A form with one may be much lower, and may be the one in which it lands on another face.", "Whatever has over nine atoms other than H is in a wider cell than the rest. Each energy is taken against its own cell's clean slab.", "In RPBE the reactant lies above the free molecule at this structure, so that method's rates here mean little."], "run_times": ["a search for a fragment's poses with the learned potential PET-MAD (158 atoms): 2,536 s on 16 vCPUs (AMD EPYC).", "a search for a step's saddles with the learned potential PET-MAD (158 atoms): 1,975 s on 16 vCPUs (Intel Xeon).", "rev-vdW-DF2 search for a saddle and its ends in our DFT code, with the learned potential PET-MAD choosing the steps (158 atoms): 1,441 s on 16 vCPUs (AMD EPYC).", "rev-vdW-DF2 relaxation of a slab in our DFT code (116 atoms): 125 s on 16 vCPUs (AMD EPYC).", "rev-vdW-DF2 single point on a slab in our DFT code, with a search for lower electronic states, 3 runs (116 to 158 atoms): 71 to 527 s each on 16 vCPUs (AMD EPYC).", "r²SCAN+rVV10 single point on a slab in our DFT code, with a search for lower electronic states, 2 runs (116 to 158 atoms): 283 to 512 s each on 16 vCPUs (AMD EPYC, Intel Xeon).", "optB88-vdW single point on a slab in our DFT code, with a search for lower electronic states, 2 runs (116 to 158 atoms): 76 to 133 s each on 16 vCPUs (Intel Xeon).", "RPBE single point on a slab in our DFT code, with a search for lower electronic states, 2 runs (116 to 158 atoms): 64 to 75 s each on 16 vCPUs (AMD EPYC).", "searches for saddles and their ends with a learned potential, and not DFT (158 atoms): 22 s on one shared H100.", "rev-vdW-DF2 force constants of an adsorbate by finite differences in our DFT code, 7 runs (158 atoms): 1,430 to 4,753 s each on 16 vCPUs (AMD EPYC, Intel Xeon)."]}